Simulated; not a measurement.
{"formula": "Cs2KNiBr6", "space_group": "P-3m1", "property": "relaxed structure and formation energy", "method": {"name": "r²SCAN+U+rVV10 (U = 2.4 eV on Ni)", "program": "dft", "known_error": "On oxides and halides with a U in our tests, it missed measured formation enthalpies by 0.03 eV per atom and volumes by 2% on average. Its competing phases and elements may have used any of our builds. Put on one zero, their energies agreed within 0.13 meV per atom in nine of ten, but about one magnetic run in fifty ended in another state."}, "notes": ["A learned potential took the relaxation's first steps, and DFT finished it. No distortion of lower symmetry was looked for, except any that an order of spins or orbitals brings, so the crystal may be unstable against one.", "The hull is built from a list of measured and predicted phases of these elements, in the same method. Most of those were relaxed by a learned potential and then loosely by DFT, which in a few left the potential's cell as it was.", "The energies of the metals with a U, and of O₂, F₂ and Cl₂, each have a shift that is fitted to measured formation enthalpies.", "The states at the Fermi level are averaged over about 0.1 eV.", "The formation energy is relative to bcc Cs, bcc K, Ni's fitted energy and solid Br₂.", "Our list of phases has no other structure of this formula, so none was compared.", "r²SCAN+U+rVV10 can choose the wrong magnetic order, or give one to a crystal that really has none."], "caution": "Some of these results are doubtful; see the notes after them.", "values": {"formation_energy_eV_per_atom": -1.35, "energy_above_hull_meV_per_atom": 107, "band_gap_eV": 0.0, "states_at_fermi_level_per_eV_per_atom": 0.22, "unenhanced_sommerfeld_coefficient_mJ_per_K2_per_mol_of_atoms": 0.52, "density_g_per_cm3": 3.83, "volume_Å3_per_atom": 36.54, "magnetic_order": "ferromagnetic", "kind_of_order_is_decided_in_this_method": false, "net_moment_μB_per_formula_unit": 1.0, "dimensions_of_bonding": 3, "is_polar": false, "nearest_neighbours_Å": {"Ni–Br": 2.54, "K–Br": 3.17, "Cs–Br": 3.64}, "neighbours": {"Cs": "9 Br (3 at 3.64 and 6 at 3.70 Å)", "K": "6 Br at 3.17 Å", "Ni": "6 Br at 2.54 Å [NiBr₆ octahedron]", "Br": "1 Ni at 2.54 Å, 1 K at 3.17 Å and 3 Cs (1 at 3.64 and 2 at 3.70 Å)"}, "shortest_distances_of_other_pairs_Å": {"K–Ni": 3.85}, "lowest_mixture_of_other_formulas": [{"formula": "CsNiBr3", "space_group": "P6_3/mmc", "share_of_atoms": 0.5, "formation_energy_eV_per_atom": -1.27, "structure_is_from": "the Materials Project"}, {"formula": "CsBr3", "space_group": "Pnma", "share_of_atoms": 0.2, "formation_energy_eV_per_atom": -1.102, "structure_is_from": "the Materials Project"}, {"formula": "KBr", "space_group": "Fm-3m", "share_of_atoms": 0.2, "formation_energy_eV_per_atom": -1.979, "structure_is_from": "the Materials Project"}, {"formula": "CsBr", "space_group": "Pm-3m", "share_of_atoms": 0.1, "formation_energy_eV_per_atom": -2.06, "structure_is_from": "the Materials Project"}], "energy_above_that_mixture_meV_per_atom": 107}, "structure": {"cell": {"a": 7.401, "c": 7.704}, "sites": [["Cs", "2d", "1/3", "2/3", 0.3118], ["K", "1a", 0, 0, 0], ["Ni", "1b", 0, 0, 0.5], ["Br", "6i", 0.1622, 0.8378, 0.6896]], "relaxed_in": "r²SCAN+U+rVV10 (U = 2.4 eV on Ni)", "before_relaxation": {"source": "a calculated one from the Alexandria database", "space_group": "P-3m1", "cell": {"a": 7.696, "c": 7.996}, "sites": [["Cs", "2d", "1/3", "2/3", 0.3355], ["K", "1a", 0, 0, 0], ["Ni", "1b", 0, 0, 0.5], ["Br", "6i", 0.1536, 0.8464, 0.682]]}}, "notes_on_the_results": {"notes": ["The magnetic order is undecided, since the lowest states are too close to rank with confidence.", "Occupations of the d shells' natural orbitals, out of 1 for each spin, with U = 2.4 eV on Ni: Ni, majority 1.00 × 3, 0.96 × 2 and minority 1.00 × 3, 0.24 × 2.", "The electrons with a U may settle in several states, and this is the lowest that a search found in this cell.", "It has no gap, as the valence and conduction bands overlap, by at least 0.42 eV.", "The crystal comes out as a metal with its U, which suits insulators: a U favours moments, and an order of charges or orbitals that would open a gap can be missed."]}, "run_times": {"relaxation_and_ground_state": ["The learned potential PET-OMat, first guess at the structure, which DFT may not use (10 atoms): 8 s on 4 vCPUs (Intel Xeon).", "r²SCAN+U+rVV10 single point, 9 runs (10 atoms): from 14 s (4×4×4 k-mesh, light settings) to 25 s (48 k-points, spin-polarised, light settings) on 4 vCPUs (Intel Xeon), summing to 3.1 min.", "r²SCAN+U+rVV10 single point, 4 runs (spin-polarised, light settings): from 13 s (20 atoms, 32 k-points) to 36 s (40 atoms, 16 k-points) on 16 vCPUs (Intel Xeon), summing to 89 s.", "r²SCAN+U+rVV10 search for the lowest filling of the orbitals, 2 runs (10 atoms, 9 k-points, spin-polarised, light settings): 23 to 26 s each on 4 vCPUs (Intel Xeon).", "r²SCAN+U+rVV10 relaxation, 4 runs (spin-polarised): from 25 s (10 atoms, 384 k-points, 2 steps) to 66 s (20 atoms, 192 k-points, 2 steps) on 16 vCPUs (Intel Xeon), summing to 2.6 min.", "r²SCAN+U+rVV10 single point with band energies, 4 runs (10 atoms, 384 k-points, spin-polarised): from 38 s (bands at 100 k-points) to 46 s (bands at 31 k-points) on 16 vCPUs (Intel Xeon), summing to 2.7 min.", "Together these used 2.1 vCPU-hours."]}}